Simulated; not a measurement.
{"formula": "Sc4SnGe2", "space_group": "I-42d", "property": "electric field gradients and quadrupole couplings", "method": {"name": "r²SCAN", "program": "dft", "known_error": "In our tests on 74 crystals, 83 quadrupole couplings of various elements lay typically 10% from the measured ones, and within 25% four times in five, though small ones can be far off."}, "notes": ["The gradients are for atoms at rest. Vzz is the tensor's principal value of largest size. A coupling is the size of eQVzz/h, for the isotope's tabulated quadrupole moment Q (Stone, IAEA, INDC(NDS)-0833, 2021).", "Spin–orbit coupling is left out, which can move the gradients at and beside Sn. In our tests it moved some heavy elements' by next to nothing, and Bi's in Bi₂Se₃ by over half."], "caution": "Some of these results are doubtful; see the notes after them.", "structure": {"cell": {"a": 8.465, "c": 8.351}, "sites": [["Sc", "16e", 0.0709, 0.1745, 0.3133], ["Sn", "4a", 0, 0, 0], ["Ge", "8d", 0.3706, 0.25, 0.125]], "relaxed_in": "r²SCAN", "starting_structure": "a calculated one from the Alexandria database"}, "values": {"sites": {"Sc": {"Vzz_1e21_V_per_m2": -0.91, "asymmetry": 0.6, "Vzz_axis": "towards a neighbouring Ge", "isotope": "45Sc", "quadrupole_coupling_size_MHz": 4.82, "highest_NQR_line_MHz": 0.994}, "Sn": {"Vzz_1e21_V_per_m2": 5.88, "asymmetry": 0.0}, "Ge": {"Vzz_1e21_V_per_m2": 5.87, "asymmetry": 0.76, "isotope": "73Ge", "quadrupole_coupling_size_MHz": 27.8, "highest_NQR_line_MHz": 4.41}}}, "ground_state": {"method": "r²SCAN", "program": "dft", "energy_above_hull_meV_per_atom": 29, "magnetic_order": "none"}, "notes_on_the_results": {"notes": ["At Sn and Ge, a coarser mesh of k-points may change the gradient by up to a quarter, or by 0.04 × 10²¹ V/m² where it is small."]}, "run_times": {"this_property": ["r²SCAN single point with electric field gradients (14 atoms, 9×9×9 k-mesh): 19 s on 16 vCPUs (AMD EPYC).", "r²SCAN single point with electric field gradients (14 atoms, 7×7×7 k-mesh): 37 s on 4 vCPUs (AMD EPYC).", "Together these used 7.5 vCPU-minutes."]}}